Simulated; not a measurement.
{"formula": "Y2MnIr2", "space_group": "Immm", "property": "orbital make-up of the electronic states", "method": {"name": "r²SCAN, with Löwdin's projections of the states", "program": "our DFT code", "known_error": "In our tests on 61 crystals, our DFT code and VASP agreed within 0.05 eV on a centre and 1 point on a share nine times in ten, but another choice of orbitals often changes a share by 10 to 60% of itself, and typically moves a centre by 0.1 eV, or by 0.3 for an early metal's d and 0.7 for a metal's p."}, "notes": ["Our DFT code projects the states on free atoms' orbitals, made orthogonal by Löwdin's method, and our own script averages over energy, so counts and shares are approximate.", "A shell's centre is the mean energy of the middle 80% of its filled states, over all its element's atoms, and its marks are the means around their 10% and 90% points. Its count includes its share of the bonds, so a formally empty shell has one too.", "Energies are from the Fermi level, and states are counted down to −12 eV, or −17 for Y 4d. A shell may have gaps between its marks, so its centre is a mean and needn't be a level. Weight in a distant band can pull a mark far out, and the centre too.", "Densities of states are of both spins, and are converged to about 5%, except beside narrow peaks and in dips. Those at the Fermi level are averaged over about 0.1 eV, so beside a steep edge they take in its tail.", "The rest of the states lies in shells that aren't named, such as most elements' outer s, or in no orbital, as between the atoms. Most metals' empty p shells aren't projected on, so their neighbours' counts and shares take in part of that weight.", "The d shell of Y is wide enough to take in part of the neighbours' states, so its weight in the filled states and at the Fermi level can be too high.", "These states are calculated without spin–orbit coupling, which would split Ir 5d.", "The remaining notes are on the crystal's structure and ground state.", "r²SCAN can give a metal moments that are too large, or that the real one lacks, and can choose the wrong order."], "caution": "The crystal's structure or ground state is in some doubt; see the notes after the results.", "values": {"filled_shells": {"Y 4d": {"electrons_per_atom": 2.1, "centre_eV": -2.69, "lower_mark_eV": -4.6, "upper_mark_eV": -0.5}, "Mn 3d": {"electrons_per_atom": 5.5, "centre_eV": -3.18, "lower_mark_eV": -4.4, "upper_mark_eV": -1.3}, "Ir 5d": {"electrons_per_atom": 8.1, "centre_eV": -2.78, "lower_mark_eV": -4.3, "upper_mark_eV": -1.2}}, "states_at_the_fermi_level_per_eV_per_atom": 0.64, "mean_states_per_eV_per_atom_in_ranges_from_the_fermi_level": {"−1.5 to 0 eV": 0.68, "−0.3 to 0 eV": 0.57, "0 to 0.3 eV": 0.66, "0 to 1.5 eV": 0.81}, "shares_at_the_fermi_level_percent": {"Y 4d": 41, "Ir 5d": 23, "Mn 3d": 13, "the rest": 23}, "states_at_the_fermi_level_per_eV_per_atom_of_its_element": {"Y 4d": 0.65, "Mn 3d": 0.41, "Ir 5d": 0.37}}, "structure": {"cell": {"a": 4.217, "b": 5.73, "c": 8.397}, "sites": [["Y", "4i", 0, 0, 0.2948], ["Mn", "2b", 0, 0.5, 0.5], ["Ir", "4g", 0, 0.2702, 0]], "relaxed_in": "r²SCAN", "starting_structure": "a calculated one from the Alexandria database"}, "ground_state": {"method": "r²SCAN", "program": "our DFT code", "energy_above_hull_meV_per_atom": 0, "magnetic_order": "antiferromagnetic"}, "notes_on_the_results": {"notes": ["Within 1.5 eV of the Fermi level the density of states, per eV and atom and averaged over about 0.1 eV, is highest (1.08) at −1.00 eV. Within 1.5 eV of the Fermi level it is lowest (0.38) at −0.55 eV.", "The remaining notes are on the crystal's structure and ground state.", "A non-collinear magnetic order, of which none was calculated, is likely to be lower.", "In its magnetic order, a distortion strains the crystal by up to 0.5% and shifts atoms by up to 0.02 Å, which is averaged out in the structure that is given."]}, "run_times": {"this_property": ["Our DFT code, r²SCAN single point with density of states (10 atoms, 294 k-points, 1,690-point k-mesh for the density of states, spin-polarised): 88 s on 16 vCPUs (AMD EPYC)."]}}